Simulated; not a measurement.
{"formula": "MoCr4", "space_group": "I4/m", "property": "plasma frequency and Fermi velocity", "method": {"name": "r²SCAN", "program": "The DFT code and BoltzTraP2 26.3.1", "known_error": "In our tests on 28 metals, its plasma frequencies missed the measured ones by 13% in the median and were mostly too high, most of all in the magnets Fe and FeSn, at 1.7 and 2.6 times the measured."}, "notes": ["BoltzTraP2 interpolated the bands from 561 irreducible k-points. The sums over the Fermi surface are at 300 K, without spin–orbit coupling. The plasma frequency is Drude's, unscreened. All electrons are taken to have one mean free path λ, which isn't calculated. Correlations that make electrons heavier are left out.", "These are the figures of the magnetic order that is given, and can change much with that order.", "The remaining notes are on the crystal's structure and ground state.", "r²SCAN puts the magnetic metals Cr, Fe and Co too low in energy beside many of their compounds, so one that has been made can seem unstable, most of all where that element is among its competing phases.", "r²SCAN can give a metal moments that are too large, or that the real one lacks, and can choose the wrong order."], "values": {"plasma_frequency_eV": 3.36, "rms_fermi_velocity_1e5_m_per_s": 5.08, "resistivity_times_mean_free_path_1e-16_ohm_m2": 22.9, "lowest_plasma_frequency_eV": 3.18, "highest_plasma_frequency_eV": 3.69, "resistivity_times_mean_free_path_along_best_axis_1e-16_ohm_m2": 19.2, "resistivity_times_mean_free_path_along_worst_axis_1e-16_ohm_m2": 25.3}, "structure": {"cell": {"a": 6.691, "c": 3.008}, "sites": [["Mo", "2a", 0, 0, 0], ["Cr", "8h", 0.2, 0.4033, 0]], "relaxed_in": "r²SCAN", "starting_structure": "a calculated one from the Alexandria database"}, "ground_state": {"method": "r²SCAN", "program": "dft", "energy_above_hull_meV_per_atom": 97, "magnetic_order": "antiferromagnetic"}, "notes_on_the_results": {"notes": ["The plasma frequency is 3.18 eV in the ab plane and 3.69 along c, with a root mean square of 3.36. On their own k-mesh, these sums have 0.23 states per eV and atom at the Fermi level.", "The resistivity times λ is 25.3 × 10⁻¹⁶ Ω m² in the ab plane and 19.2 along c, with a harmonic mean of 22.9."]}, "run_times": {"this_property": ["r²SCAN single point with band energies, 5 runs (10 atoms, 640 k-points, spin-polarised): from 12 s (bands at 84 k-points) to 28 s (bands at 561 k-points) on 16 vCPUs (AMD EPYC), summing to 1.7 min.", "BoltzTraP2, band interpolation and Boltzmann transport, 3 runs (10 atoms, 12 bands): from 7 s (208 irreducible k-points) to 9 s (561 irreducible k-points) on 4 vCPUs (AMD EPYC), summing to 24 s.", "Together these used 29 vCPU-minutes."]}}